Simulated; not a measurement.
{"formula": "K6CoSe4", "space_group": "P6_3mc", "property": "core-level shift in X-ray photoemission", "of": {"line": "K 2p", "reference": "potassium, in space group 229"}, "method": {"name": "r²SCAN without spin–orbit coupling, with a core electron taken out of one atom in a supercell of 44 atoms, and the valence electrons relaxed (ΔSCF). Our own script subtracts the reference crystal's result", "program": "VASP 6.6.1, with our DFT code and pydefect 0.10.1 for a charged supercell's images", "known_error": "Our only tests on magnets were ten lines of Fe, Co, Ni, NiO, Co₃Sn₂S₂, CuBi₂O₄ and VN (to which r²SCAN gives moments), of which divalent Cu's lay 1.5 eV below the measured one, and the others from 0.7 below to 0.4 above, while in ionic oxides without moments most lines were about 1 eV too high."}, "notes": ["The hole leaves the supercell charged. The screening part includes a correction of +0.41 eV for its periodic images, with the electrons' permittivity of 4.1 to 4.2 that our DFT code gives in PBEsol+U.", "Counted from the valence band's top, as the known error's measurements of such crystals are too, a shift tells as much of that top as of the atom's charge. Counted from the Fermi level, as most spectra are, the line would lie higher by up to that top's real distance from the conduction band. The top is r²SCAN's, whose error differs between kinds of state, so a small shift between two crystals with unlike tops may be the functional's.", "The sites of K are numbered as the structure lists them, and a value without a site is the mean over its atoms.", "A positive shift is a higher binding energy than the reference's. The initial-state part is from the level's depth in the ground state, and the screening part is positive where the hole is screened less well than in the reference. Satellites, vibrations and surfaces are left out.", "The level's depth is from the crystal's own cell, and the screening part from two runs of the supercell with the same settings, with the hole and without. There the hole's atom is a species of its own, and the others may have softer PAW files.", "The reference was calculated at its measured structure.", "The remaining notes are on the crystal's structure and ground state.", "Without a U, the gap in r²SCAN+rVV10 of a compound with moments on an open d shell can be several times too narrow.", "r²SCAN+rVV10 can choose the wrong magnetic order, or give one to a crystal that really has none."], "structure": {"cell": {"a": 10.106, "c": 7.803}, "sites": [["K", "6c", 0.147, 0.853, 0], ["K", "6c", 0.4736, 0.5264, 0.3174], ["Co", "2b", "1/3", "2/3", 0.7021], ["Se", "2b", "1/3", "2/3", 0.0201], ["Se", "6c", 0.198, 0.802, 0.6028]], "relaxed_in": "r²SCAN+rVV10", "starting_structure": "a calculated one from the Materials Project"}, "values": {"binding_energy_from_the_valence_band_top_eV": 293.04, "binding_energy_shift_eV": -1.56, "initial_state_part_eV": -2.39, "screening_part_eV": 0.83, "binding_energy_from_the_valence_band_top_by_site_eV": {"K1": 293.19, "K2": 292.88}, "binding_energy_shift_by_site_eV": {"K1": -1.41, "K2": -1.72}, "initial_state_part_by_site_eV": {"K1": -2.26, "K2": -2.52}, "screening_part_by_site_eV": {"K1": 0.85, "K2": 0.8}, "counted_from": "the valence band's top", "reference_counted_from": "the Fermi level"}, "ground_state": {"method": "r²SCAN+rVV10", "program": "our DFT code", "energy_above_hull_meV_per_atom": 0, "magnetic_order": "antiferromagnetic"}, "notes_on_the_results": {"notes": ["The spins were started in the crystal's antiferromagnetic order. The reference, potassium, is calculated with no moments allowed, so any shift includes what the moments themselves do."]}, "run_times": {"this_property": ["Our DFT code, PBEsol+U DFPT permittivity and Born charges with their ground state (22 atoms, 36 k-points, further k-points of its own for the field's response, spin-polarised): 2.4 min on 16 vCPUs (AMD EPYC).", "pydefect, image-charge correction: 2 s on 4 vCPUs (AMD EPYC).", "Its runs, timed or not, include those on its reference."]}}